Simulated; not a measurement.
{"formula": "Ho4Ni11In20", "space_group": "C2/m", "property": "Bader charges", "method": {"name": "r²SCAN, with Bader's analysis of the density", "program": "our DFT code", "known_error": "In our tests on ten compounds of lanthanides with 4f in the core, our DFT code's charge on the lanthanide was 0.03 to 0.08 e higher than VASP's, and no other element's differed by more."}, "notes": ["Sites are numbered by element in the order of the structure's list, and are given only where an element's atoms differ by 0.05 e or more.", "A Bader charge is not an oxidation state: in a salt it's usually smaller, and in an alloy it also counts how the atoms share the space.", "Our own script averages the atoms' charges, and gives any maximum of the density on a bond between two like atoms of a non-metal or metalloid to those atoms.", "Electrons between the atoms, as in an electride, count as an atom's unless the density has a maximum there.", "The remaining notes are on the crystal's structure and ground state.", "Ho is calculated as trivalent, with its 4f electrons held in the core, so their moment and levels are left out. Its PAW file is pslibrary's, regenerated with an added f projector that was set by agreement with VASP."], "structure": {"cell": {"a": 22.45, "b": 4.295, "c": 16.506, "beta": 124.67}, "sites": [["Ho", "4i", 0.2717, 0, 0.6745], ["Ho", "4i", 0.3815, 0, 0.1689], ["Ni", "2a", 0, 0, 0], ["Ni", "4i", 0.0067, 0, 0.6949], ["Ni", "4i", 0.1529, 0, 0.3785], ["Ni", "4i", 0.2477, 0, 0.8835], ["Ni", "4i", 0.3649, 0, 0.3981], ["Ni", "4i", 0.4775, 0, 0.9001], ["In", "4i", 0.0408, 0, 0.878], ["In", "4i", 0.1022, 0, 0.491], ["In", "4i", 0.111, 0, 0.1905], ["In", "4i", 0.1283, 0, 0.6963], ["In", "4i", 0.2035, 0, 0.0022], ["In", "4i", 0.2539, 0, 0.2098], ["In", "4i", 0.2976, 0, 0.4968], ["In", "4i", 0.3855, 0, 0.9489], ["In", "4i", 0.4367, 0, 0.7102], ["In", "4i", 0.4899, 0, 0.4046]], "relaxed_in": "r²SCAN", "starting_structure": "a calculated one from the Materials Project"}, "values": {"mean_charges_e": {"Ho": 1.5, "Ni": -0.59, "In": 0.02}, "charges_of_unlike_sites_e": {"Ni1": -0.28, "Ni2": -0.66, "Ni3": -0.66, "Ni4": -0.69, "Ni5": -0.62, "Ni6": -0.46, "In1": -0.07, "In2": 0.12, "In3": -0.06, "In4": 0.0, "In5": -0.13, "In6": -0.18, "In7": -0.06, "In8": 0.25, "In9": 0.21, "In10": 0.14}, "mean_basin_volumes_Å3": {"Ho": 17.1, "Ni": 15.7, "In": 20.7}}, "ground_state": {"method": "r²SCAN", "program": "our DFT code", "energy_above_hull_meV_per_atom": 10, "magnetic_order_without_4f_moments": "none"}, "run_times": {"this_property": ["Our DFT code, r²SCAN single point with Bader charges (35 atoms, 144 k-points): 97 s on 16 vCPUs (AMD EPYC)."]}}